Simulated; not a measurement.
{"series": "Conductors on both sides of 7 atomic planes of Co(0001)", "what_changes": "the conductor, and with it the match of the lattices", "about": "These values are gathered from the members' own records, and the series may have further members that aren't given here. A pair of members is compared in the methods that have both. The methods disagree on it if two put it in opposite orders, each by more than any stated margin, and it's otherwise too close to tell if one is within that margin. Signs are counted likewise. A percentage is null where the mean size is within the margin. Agreement between methods doesn't show that they're right.", "quantities": [{"quantity": "the specific resistance at 300 K, in fΩ m²", "methods_and_checks": ["Landauer transmission at zero bias between perfect leads, by plane-wave DFT, with every method on one structure. The value is 1/G − (1/G₁ + 1/G₂)/2, where G₁ and G₂ are the ballistic conductances of the two leads alone. This method missed its lab check. On sharp joins of 27 pairs of elemental metals, the main method differed from the resistances measured in cold, mostly sputtered multilayers by a factor of 1.8 on average, with 16 too high, and several off by over threefold. A magnet counted by a quarter of the sum of its two spins' resistances. Without the 4 pairs that mix most in those samples the mean factor was 1.6. Where two pairs' measurements differ by over 75%, it ordered them rightly 83% of the time. Through a layer of h-BN it was many orders of magnitude under the one measurement, whose transferred sheet may not have been in clean contact. We found no usable measurement for a conducting liner, a residue or a compound's join."], "members": [{"member": "Cu(111)"}, {"member": "Mo(110)"}, {"member": "W(110)"}]}, {"quantity": "the work of adhesion (the least, where several interfaces were parted), in J/m²", "methods_and_checks": ["Plane-wave DFT, at 0 K, with the other methods as single points. Works of adhesion missed our lab check, on 12 similar pairs, nearly all with Cu. Clean cells at 0 K differed from the measurements, most of which were made hot, by 99% of their size on average (10 too high)."], "members": [{"member": "Cu(111)"}, {"member": "Mo(110)"}, {"member": "W(110)"}]}]}